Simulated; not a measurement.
{"formula": "BaZnMnF7", "space_group": "P2_1/c", "property": "band gap", "method": {"name": "HSE06, without phonons or spin–orbit coupling", "program": "dft", "known_error": "In our tests on 44 magnetic insulators of 3d metals, HSE06 missed the measured gap, mostly an edge of absorption, by 0.7 eV on average, and was usually too wide."}, "notes": ["The least direct gap is taken within one spin.", "HSE06's band edges were sought on its k-mesh, at points where the ground state's bands lie at or near their edges, and where its own levels pointed to a narrower gap. So a place that symmetry doesn't fix is usually taken from those bands, and is only rough.", "Excitations within a partly filled d shell can absorb light far below this gap.", "Coordinates of k are in the reciprocal axes of the conventional cell.", "The remaining notes are on the crystal's structure and ground state.", "r²SCAN+U can choose the wrong magnetic order, or give one to a crystal that really has none."], "caution": "The crystal's structure or ground state is in some doubt; see the notes after the results.", "structure": {"cell": {"a": 5.715, "b": 9.846, "c": 9.446, "beta": 93.96}, "sites": [["Ba", "4e", 0.2293, 0.1863, 0.4985], ["Zn", "4e", 0.193, 0.5986, 0.3112], ["Mn", "4e", 0.3086, 0.6115, 0.6904], ["F", "4e", 0.0198, 0.7213, 0.7585], ["F", "4e", 0.1157, 0.5396, 0.1207], ["F", "4e", 0.1386, 0.0451, 0.1325], ["F", "4e", 0.239, 0.6886, 0.5116], ["F", "4e", 0.3685, 0.0606, 0.8797], ["F", "4e", 0.3893, 0.5405, 0.8643], ["F", "4e", 0.471, 0.7234, 0.2532]], "relaxed_in": "r²SCAN+U (U = 1.7 eV on Mn)", "starting_structure": "a calculated one from the Materials Project"}, "values": {"band_gap_eV": 3.62, "gap_type": "indirect, but nearly direct", "valence_top_at": "Γ", "conduction_bottom_at": "zone-boundary point k = (0.5, 0, 0)", "least_direct_gap_eV": 3.63, "least_direct_gap_at": "near k = (0.06, 0, 0.33)", "sizes_of_the_largest_moments_within_atomic_spheres_μB": {"Mn": 3.25}}, "ground_state": {"method": "r²SCAN+U", "program": "dft", "energy_above_hull_meV_per_atom": 7, "band_gap_eV": 1.8, "magnetic_order": "ferromagnetic", "kind_of_order_is_decided_in_this_method": false}, "notes_on_the_results": {"notes": ["Both edges belong to the majority spin.", "The remaining notes are on the crystal's structure and ground state.", "The magnetic order is undecided, since the lowest states are too close to rank with confidence.", "The gap depends on the order: in r²SCAN+U and on the same k-points, another state, with opposed spins and no net moment, has a gap that is 0.09 eV wider."]}, "run_times": {"this_property": ["HSE06 single point with band energies (40 atoms, 16 k-points, bands at 6 k-points, spin-polarised): 2.3 min on 32 vCPUs (Intel Xeon)."]}}